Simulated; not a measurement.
{"formula": "Sr3In2Sn2", "space_group": "C2/m", "property": "relaxed structure and formation energy", "method": {"name": "r²SCAN", "program": "dft", "known_error": "On alloys and other crystals with few anions or none in our tests, it missed measured formation enthalpies by 0.05 eV per atom and volumes by 1.5% on average. Its competing phases and elements may have used any of our builds. Put on one zero, their energies agreed within 0.13 meV per atom in nine of ten, but about one magnetic run in fifty ended in another state."}, "notes": ["A learned potential took the relaxation's first steps, and DFT finished it. No distortion of lower symmetry was looked for, except any that an order of spins or orbitals brings, so the crystal may be unstable against one.", "The values with spin–orbit coupling rest on a further run, with no atom moved. All the others leave it out.", "The hull is built from a list of measured and predicted phases of these elements, in the same method. Most of those were relaxed by a learned potential and then loosely by DFT, which in a few left the potential's cell as it was.", "The states at the Fermi level are averaged over about 0.1 eV.", "A label such as Sr1 counts that element's sites, in the structure's order.", "The formation energy is relative to fcc Sr (ferromagnetic in r²SCAN, unlike the real metal; the moments lower that metal by about 8 meV per Sr atom), tetragonal In and grey Sn.", "r²SCAN puts grey tin, the reference for Sn, about 0.1 eV per atom too far below white tin, the metal (against the real difference in Mehl et al., arXiv:2010.07168). So a metal's formation energy can be about 0.1 eV too high for each Sn atom, as our fit to measured intermetallics also finds, with a wide scatter. That changes its energy above the hull only where elemental Sn is a competing phase."], "values": {"formation_energy_eV_per_atom": -0.658, "energy_above_hull_meV_per_atom": 63, "cohesive_energy_eV_per_atom": 3.04, "band_gap_eV": 0.0, "states_at_fermi_level_per_eV_per_atom": 0.34, "unenhanced_sommerfeld_coefficient_mJ_per_K2_per_mol_of_atoms": 0.81, "density_g_per_cm3": 5.07, "volume_Å3_per_atom": 34.13, "magnetic_order": "none", "formation_energy_with_spin_orbit_eV_per_atom": -0.662, "band_gap_with_spin_orbit_eV": 0.0, "states_at_fermi_level_with_spin_orbit_per_eV_per_atom": 0.35, "dimensions_of_bonding": 3, "is_polar": false, "nearest_neighbours_Å": {"In–Sn": 2.85, "Sr–In": 3.41}, "neighbours": {"Sr1": "6 In (4 at 3.54 and 2 at 3.66 Å) and 4 Sn at 3.77 Å", "Sr2": "3 In (1 at 3.41 and 2 at 3.59 Å), 5 Sn (2 at 3.41, 1 at 3.50 and 2 at 3.61 Å) and 3 Sr (1 at 3.98 and 2 at 4.23 Å)", "In": "1 Sn at 2.85 Å, 2 In at 2.86 Å and 6 Sr at 3.41 to 3.66 Å", "Sn": "1 In at 2.85 Å, 1 Sn at 3.09 Å and 7 Sr at 3.41 to 3.77 Å"}, "lowest_mixture_of_other_formulas": [{"formula": "SrSn", "space_group": "Cmcm", "share_of_atoms": 0.571, "formation_energy_eV_per_atom": -0.795, "structure_is_from": "the Materials Project"}, {"formula": "SrIn2", "space_group": "P6_3/mmc", "share_of_atoms": 0.429, "formation_energy_eV_per_atom": -0.621, "structure_is_from": "the Materials Project"}], "energy_above_that_mixture_meV_per_atom": 63}, "structure": {"cell": {"a": 12.281, "b": 4.903, "c": 8.671, "beta": 113.78}, "sites": [["Sr", "2a", 0, 0, 0], ["Sr", "4i", 0.1753, 0, 0.6312], ["In", "4i", 0.3126, 0, 0.0597], ["Sn", "4i", 0.4659, 0, 0.6529]], "relaxed_in": "r²SCAN", "before_relaxation": {"source": "a calculated one from the Alexandria database", "space_group": "C2/m", "cell": {"a": 12.297, "b": 4.969, "c": 8.544, "beta": 112.77}, "sites": [["Sr", "2a", 0, 0, 0], ["Sr", "4i", 0.1736, 0, 0.6285], ["In", "4i", 0.3108, 0, 0.064], ["Sn", "4i", 0.4634, 0, 0.6547]]}}, "notes_on_the_results": {"notes": ["Another structure of this formula, one built by analogy with a form of Sr₃Al₂Sn₂, in space group Immm, lies 33 meV per atom below the crystal. That structure has a formation energy of −0.691 eV per atom and 34.2 Å³ per atom, and is listed with 7 atoms in its primitive cell. On its own mesh of k-points, that structure's gap is zero in r²SCAN.", "No moments survive from a start with parallel spins."]}, "run_times": {"relaxation_and_ground_state": ["The learned potential PET-MAD, first guess at the structure, which DFT may not use (7 atoms): 13 s on 4 vCPUs (AMD EPYC).", "r²SCAN single point, 3 runs (7 atoms): from 9 s (144 k-points, light settings) to 16 s (144 k-points, spin-polarised, light settings) on 4 vCPUs, summing to 36 s.", "r²SCAN single point (7 atoms, 400 k-points): 12 s on 16 vCPUs (AMD EPYC).", "r²SCAN relaxation (7 atoms, 200 k-points, 6 steps): 13 s on 16 vCPUs (Intel Xeon).", "r²SCAN single point with band energies (7 atoms, 200 k-points, bands at 239 k-points): 14 s on 16 vCPUs (AMD EPYC).", "r²SCAN single point with density of states (7 atoms, 100 k-points, 800-point k-mesh for the density of states): 9 s on 16 vCPUs (AMD EPYC).", "r²SCAN+SOC single point with density of states (7 atoms, 100 k-points, 800-point k-mesh for the density of states): 31 s on 16 vCPUs (AMD EPYC).", "Together these used 24 vCPU-minutes."]}}